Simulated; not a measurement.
{"film": "Mo2N", "face": "β-Mo₂N(001)", "precursor": "MoH2Cp2", "co_reactants": ["(CH3)2NNH2"], "abbreviations": {"CpH": "cyclopentadiene, C5H6", "Cp": "cyclopentadienyl, C5H5"}, "about": "A calculated cycle of thermal atomic layer deposition (ALD), in growth on one face of the film itself, so it says nothing of nucleation on another material. Its values are calculated, and use a measurement only where they say so. The precursor and the process may never have been tried, and volatility wasn't calculated. * marks an adsorbed species, (g) a gas and (s) a solid. Formulas show which atoms are joined, and no multiple bonds.", "caveat": "In rev-vdW-DF2's tests of this slab with Cl, CO and an adatom, a finer k-mesh than the energies' moved an energy of adsorption by up to 0.03 eV (1.3%), a wider cell (where the site was the same) by 0.01 eV (0.4%), and more held layers by 0.01 eV (0.6%), where the percentages are of those energies' mean size. In rev-vdW-DF2 3.5% of the bulk crystal's phonon modes are imaginary, down to 125i cm⁻¹, so it may distort, though this slab didn't. By that functional's static energies this ending would take up more N wherever the film is stable, so a lone fragment here binds to a face that would probably be partly covered. Vibrations are taken on a rigid slab, so by the reduced mass the stretch of a bond to one of its N, other than H's, can be a quarter or more too low. The film is taken to be this form of the crystal, though it may grow in another, or be amorphous.", "series": ["Thermal ALD on β-Mo₂N(001) with (CH3)2NNH2, in which the metal's precursor changes", "Thermal ALD on β-Mo₂N(001) from MoH2Cp2, in which the co-reactant changes", "Thermal ALD from MoH2Cp2 and (CH3)2NNH2, in which the film or its face changes"], "conditions": "MoH2Cp2 at 10 Pa for 2 s, then (CH3)2NNH2 at 100 Pa for 10 s, each followed by 5 s in vacuum.", "method": {"slab": "The slab was cut from the crystal at rev-vdW-DF2's lattice (a = 4.244, c = 7.987 Å), and is 10.3 Å thick, with its lowest 67% of atoms held and Mo and N outermost. In rev-vdW-DF2 it had the lowest surface energy of 12 endings with the film's own formula, of 8 low-index faces that aren't polar, each in its smallest cell.", "dft": "Plane-wave PAW DFT in our DFT code. Each adsorbed fragment and each step was calculated alone on a slab about 11 to 14 Å wide. Learned potentials proposed poses and paths, and rev-vdW-DF2 gave the structures and the adsorbates' harmonic vibrations. r²SCAN+rVV10, optB88-vdW and RPBE are single points on those. optB88-vdW is close kin to rev-vdW-DF2, so their agreement shows little. RPBE has no dispersion, and can leave a molecule unbound on those structures, which acts as a false barrier to its landing, so its kinetics means little for bulky precursors.", "network": "The steps were listed by rule: the loss of each ligand, the scissions of small fragments, chosen transfers of H and of ligands, and the ways to volatile products. A step outside that list may be faster. A metal complex or silane that any of our cycles doses is taken only in the pose in which it lands, even where a step makes it on the face. Some have a form that is lower by 0.2 to about 2 eV, so such a step can be far too slow. A larger ligand breaks down only by the one or two routes that a rough search with the learned potential PET-MAD found easiest, and takes H in one order. That choice matters: for one Ru precursor, adding other cycles' carbon fragments cut the growth 7 to 600 times, and the precursor's own deposition thousands of times. On a nitride the metal can also take one NH3, or a fragment of it, which may have fewer H as ligands leave. It keeps that while its other ligands leave in one assumed order. The metal and its N then join a nitride as at a kink, bare or with one adsorbed O, or in the further run with one halogen, and nitrides can grow in every run. No N bridges two adsorbed metal atoms, and the slab's own N can be bonded to, but leaves only by way of the solid. An amine or a hydrazine gives the metal N only by breaking on the face. For crowding, species with only N, H and the metal count as a co-reactant's, whichever reactant brought their N.", "rates": "Harmonic transition-state theory, on the adsorbates' own modes less a saddle's lowest, with those under 50 cm⁻¹ raised to that, and ideal gases with their full entropy. There's no tunnelling, and equivalent paths count once. Diffusion and a molecule's landing in its adsorbed state are assumed to have no barrier. An atom joins or leaves a solid, with no barrier, as a bare adatom. On a flat face a lone one usually lies well above the solid, so the last ligand may leave more easily at a real step or island. A metal atom can also do so with one of the face's O, as at a kink, and in a further run with one halogen. Either can give etching, which may or may not be real. Where DFT's layers of a compound film's own elements, or of Al or Zn, gather into islands, atoms also pass straight between those and the solids, which can speed etching as well as growth, though a step's values are a lone adatom's. Other atoms first have to leave theirs.", "simulation": "Our own mean-field rate equations, with 15 sites a nm² and nothing fitted to measurements, ran from the clean face for up to 100 cycles. Residues can go on building up for thousands, so even a growth that isn't marked as still changing may later fall, or stop. By-products never return, one with a metal, Si or B but no C or H leaves no faster than its vapour pressure in that functional allows (where it isn't also a reactant, and the calculated solids and 100 Pa of O2 can make it up; RPBE's is often many powers of ten above the others', and can give false etching), and the face keeps its structure. In a cycle, residues stay on top and block the face, and a solid that their chemical potentials favour is only noted. The precursor was also run by itself, on the steps that all its cycles on this face share, and once more with its metal's carbides, nitrides, oxides and phosphides free to grow and one atomic layer of the film within reach. Any carbon of its own can also become graphite, with no barrier, in a third such run, and in no other. In those three its own O, and its N except on a nitride, are crowded as its other fragments are. No other solid has a surface of its own, so the model can miss the growth of an oxide that ends a real window. The cycles ended sooner only where they repeated exactly, or were very slow to integrate. Any others are marked as still changing if their deposit varied by over 5% plus 0.005 atoms a nm² in the last 30, unless they swing. A swing's mean can depend on the time steps. The metal and each calculated compound of the film's two elements can grow, with no barrier to nucleation or to mixing, though a bare metal atom reaches a compound only through its pure solid, and one atomic layer of the earlier film can react in each cycle, or in the whole of a reactant's run by itself. Many windows rest on that depth. Bare foreign adatoms that are under 1e-20 a site name no solid, unless the face also holds islands of them, or bare carbon chains.", "crowding": "A fragment's binding weakens as in DFT's layers of it, or of one with the same two or more atoms other than H, and steeply beyond the densest, which a small cell can make too sharp for a large ligand. Any other, and NH3, is raised by the layer's spreading pressure times its van der Waals footprint, and if it's volatile by at most its binding. Any attraction in DFT's layers is left out, unless single atoms gather into islands. A gas with a calculated vapour pressure counts as volatile above 1e-4 Pa, a sharp switch that can itself start or stop the growth. Only this cycle's own layers lend their curves, so another cycle on this face may crowd the same fragment differently. A molecule that may lie on top of the layer takes almost no room, so one that evaporates slowly can pile up past a layer. A metal complex's saddle is raised as its reactants are, and any other by the mean of its two sides. There are no hydrogen bonds between unlike species, so NH3 and H2O are hindered too much. In 5678 of our rev-vdW-DF2 calculations of a fragment or a saddle in a layer of another, made after this rule was chosen, the mean rise was 0.52 eV, and 0.80 eV by this rule, whose mean error was 0.50 eV (77% of the rises' mean size). 40% of those layers were of O, CO, Cl or F, and 75% on pure metals. A full layer can jam, since a step's products need their whole size in it, which can give a false lack of growth. Growth can be very sensitive to those sizes: making one residue 7% smaller cut one cycle's a hundredfold, and giving fragments that differ only in H their own sizes, in place of one, moved some onsets by over 200 K, in several functionals alike. The model also assumes that H crowds only H, that bare metal atoms crowd only each other, that a co-reactant's own O, N, halogen, Si, B, Al or Zn species crowd only each other (but for O beside a halide or oxide precursor), and that all the rest crowd each other. In DFT's layers those groups do crowd each other. The assumption stands in for a real layer's defects and for reactions on top of it, so the groups' amounts can add up to more than a real face holds. One further run has a single group. Where a layer was calculated in two cells, and its lone fragment binds more strongly in the wider one than in the narrower, that gain is left out, as is any smaller repulsion."}, "checks_against_measurements": ["This model missed our pass mark against published processes (70% of each outcome right, and temperatures within 50 K, better than guessing their median and 75% in order). So did an earlier version, whose cases guided its changes. It ran at its own doses, on flat faces, and is fitted to no case, but wasn't built blind to any. Growth counted, self-limited or not, at any temperature that the paper tried, unless one foreign solid stayed favoured. The figures are rev-vdW-DF2's. Its new cases are too few for a pass. Of 6 processes that grew the metal, it grew it in 3, but all of those are just old cases with one more dose. In 6 that grew an oxide or a nitride, it grew no metal, but nothing else either. For 7 precursors, its temperatures of decomposition were a mean 219 K from the published ones (42% of the absolute temperature; +162 K with its sign), or 120 K (23%; +40 K) if their carbon can become graphite, against 85 K for guessing their median. Many of the published ones are only upper bounds, and one is disputed. On the old cases, which are no test of the changes, it grew the metal in 19 of the 24 that did (RPBE in 4, and rev-vdW-DF2 in 2 if every adsorbate crowds every other), and wrongly in 3 of the 11 that didn't. It was off by 78 K (16%; +58 K) in 18 lowest reported temperatures of growth, against 47 K for guessing, and by 267 K (50%; +255 K) in 8 of decomposition, or 126 K (24%; +37 K) with graphite, against 86 K. Temperatures outside 50 to 650 °C count as those ends, and without graphite 9 of the 15 precursors didn't decompose below 650 °C. Most of the processes that grew the metal burn the ligands of Ru, Rh or Ir, and none confirms the model's growth from a chloride, or of a silicide or an aluminide.", "The model also missed our pass mark on published processes for Co, Cu, Ni, Pt, W and four nitrides, with no silicide or aluminide among them. They were listed beforehand, but the model was then changed after runs on closely related cycles, and a few weren't calculated. In rev-vdW-DF2 it grew the metal in 13 of 15 that did (7 if every adsorbate crowds every other, and 4 in RPBE), though two of those were only a Cu precursor's own decomposition. The count stayed at 13 until more of nitrogen's steps were added, which made it 14, but that came after these results had been seen, so the gain is no test. It grew the metal in just 2 of 12 more that had been set aside as poorer tests. It grew a conducting nitride in 2 of 10 that did, and only from 450 °C. Of 28 that gave an oxide, another nitride or nothing, it wrongly grew the conductor in 11 (4 with that crowding), and nothing in 14. With O₂ or O₃ as the only co-reactant, all 12 processes of Co, Cu, Ni and W really gave oxides, but it gave the metal in 7. It was off by a mean 122 K (23% of the absolute temperature; +89 K with its sign) in 11 lowest reported temperatures of growth, most of all on the nitrides, against 79 K for guessing their median. In 11 temperatures of decomposition, many only bounds and none on Cu or Ni, it was off by 264 K (51%; +264 K), or 135 K (26%; +84 K) with graphite, against 66 K. Those figures count as 650 °C the 2 that didn't grow below that, and the 7 that didn't decompose (1 with graphite).", "Against the tabulated enthalpies of 26 whole reactions of 12 precursors (halides, carbonyls and RuO₄), for each molecule of precursor, the mean absolute error was 1.57 eV (47% of the mean size) in rev-vdW-DF2, 1.59 (47%) in r²SCAN+rVV10, 1.94 (57%) in optB88-vdW and 1.76 (52%) in RPBE. Every one was too far uphill in every method, so the methods' spread doesn't show this error. VASP repeated three of them in all but RPBE, and was a further 0.05 to 0.36 eV uphill (2% to 13% of the error). In rev-vdW-DF2, 93 differences between them of over 0.3 eV (5.1 on average) were 15% off, and 95% had the right sign. So rev-vdW-DF2 missed our pass mark (0.5 eV and 15%). For 3 that burn two precursors' ligands, the mean absolute error was 5.53 eV (8.9% of the mean size) in rev-vdW-DF2, 4.46 (7.1%) in r²SCAN+rVV10, 5.67 (9.1%) in optB88-vdW and 4.88 (7.8%) in RPBE. So rev-vdW-DF2 missed our pass mark (the same).", "Against 15 barriers of small molecules on Ru, Rh, Ir and NiAl, derived from measurements (three are those of functionals that match molecular beams, one of them RPBE), the mean absolute error was 0.41 eV (46% of the mean size) in rev-vdW-DF2, 0.50 (55%) in r²SCAN+rVV10, 0.35 (39%) in optB88-vdW and 0.16 (18%) in RPBE. On average rev-vdW-DF2 put the 7 from the gas 0.56 eV (77%) too low, the 5 splittings on the surface 0.29 eV (31%) too low and the 3 recombinations 0.28 eV (22%) too high. In rev-vdW-DF2, 29 differences between them of over 0.2 eV (0.87 on average) were 58% off, and 86% had the right sign. So rev-vdW-DF2 missed our pass mark (0.2 eV and 25%, with differences under 50% off and 85% right in sign). RPBE met it. Trends between faces are barely tested. No measured case had a halogen, a precursor or a large ligand, or was on Mo or a silicide.", "Against 9 binding energies of H, O and small molecules on Ru, Rh and Ir, derived from measurements, the mean absolute error was 0.33 eV (29% of the mean size) in rev-vdW-DF2, 0.49 (43%) in r²SCAN+rVV10, 0.33 (29%) in optB88-vdW and 0.29 (25%) in RPBE. In rev-vdW-DF2, all of them were too strong. RPBE's error is mostly that of NH₃ and two alkanes, which it binds too weakly or not at all. In rev-vdW-DF2, 7 differences between them of over 0.2 eV (0.61 on average) were 25% off, and 100% had the right sign. So rev-vdW-DF2 missed our pass mark (0.2 eV and 25%, with differences under 50% off and 85% right in sign). Trends between faces are barely tested. No measured case had a halogen, a precursor or a large ligand, or was on Mo or a compound."], "this_network": {"fragments": 95, "steps": {"with a saddle": 158, "with no saddle on their lowest proposed path": 4, "with an estimated top": 7}, "layers": 14}, "how_steps_are_given": "Each functional's list is the reaction energy and the barrier (electronic, in eV), and log10 of the rate constant per second at 200, 300 and 400 °C. All are for the bare face, and count from reactants that lie apart, so crowding changes them. A rate is the constant times each reactant's coverage, and a landing's is for one site at its dose's pressure. The bonds and the prefactor are rev-vdW-DF2's, and the prefactor goes with the electronic barrier at 300 °C. The lists of fastest steps rank only scissions, chosen transfers and desorption, and not additions or most other reverse steps, which may be faster.", "cycle": {"simulation": "rev-vdW-DF2's at 400 °C", "outcome": "no growth of Mo2N, with solid C favoured", "route": "A closed route for one unit of film, which doesn't run at any useful rate. It's pieced together from the commonest steps in any of that simulation's cycles, with a preference for taking up a co-reactant and for ordinary by-products. It builds more of a large ligand than it takes up, by running that ligand's breakdown backwards. That is unlikely to be real, as the listed steps can make few other large molecules.", "net": {"reaction": "2 MoH2Cp2(g) + 15/16 (CH3)2NNH2(g) → Mo2N(s) + 67/16 CpH(g) + 15/16 CH4(g) + 7/8 NH3(g)", "electronic energy, and free energy at 200, 300 and 400 °C with each gas at 1 bar, in eV": {"rev-vdW-DF2": [-1.93, -4.37, -4.88, -5.38], "r²SCAN+rVV10": [-1.66, -4.11, -4.62, -5.11], "optB88-vdW": [-2.07, -4.51, -5.02, -5.51], "RPBE": [-2.32, -4.76, -5.27, -5.77]}, "agreement": "The functionals agree on the sign at 300 °C, where they differ by up to 0.65 eV, or 13% of its mean size."}, "doses": [{"dose": "MoH2Cp2", "sum": "2 MoH2Cp2(g) + 3/16 CCHCHCC* + 3/4 H* + N* → Mo2N(s) + 67/16 CpH(g)", "steps": [{"step": "MoH2Cp2(g) → MoH2Cp2*", "times": "2", "rev-vdW-DF2": [-3.89, 0.0, 3.7, 3.7, 3.7], "r²SCAN+rVV10": [-4.25, 0.0, 3.7, 3.7, 3.7], "optB88-vdW": [-3.81, 0.0, 3.7, 3.7, 3.7], "RPBE": [-1.31, 0.0, 3.7, 3.7, 3.7]}, {"step": "MoH2Cp2* → MoH2(Cp)* + (Cp)*", "times": "2", "rev-vdW-DF2": [-0.38, 0.12, 12.0, 12.2, 12.4], "r²SCAN+rVV10": [-0.38, 0.13, 11.9, 12.2, 12.4], "optB88-vdW": [-0.39, 0.04, 12.8, 12.9, 13.0], "RPBE": [-0.51, 0.01, 13.0, 13.1, 13.1], "bonds_at_the_saddle": "Mo–C 3.11 Å", "log10_prefactor": 13.3}, {"step": "MoH2(Cp)* → MoH(Cp)* + H*", "times": "2", "rev-vdW-DF2": [0.13, 0.38, 9.3, 10.0, 10.5], "r²SCAN+rVV10": [0.2, 0.38, 9.4, 10.0, 10.5], "optB88-vdW": [0.23, 0.38, 9.4, 10.0, 10.5], "RPBE": [0.27, 0.46, 8.5, 9.3, 9.9], "bonds_at_the_saddle": "Mo–H 3.20 Å", "log10_prefactor": 13.4}, {"step": "MoH(Cp)* → Mo(Cp)* + H*", "times": "2", "rev-vdW-DF2": [0.36, 0.63, 7.3, 8.5, 9.3], "r²SCAN+rVV10": [0.37, 0.65, 7.0, 8.3, 9.1], "optB88-vdW": [0.29, 0.53, 8.3, 9.3, 10.0], "RPBE": [0.09, 0.36, 10.2, 10.8, 11.3], "bonds_at_the_saddle": "Mo–H 2.90 Å", "log10_prefactor": 14.0}, {"step": "Mo(Cp)* → Mo* + (Cp)*", "times": "2", "note": "Its lowest proposed path only rose, with no saddle, so the barrier is a lower bound for that path.", "rev-vdW-DF2": [0.76, 1.07, 2.5, 4.3, 5.6], "r²SCAN+rVV10": [1.05, 1.22, 0.9, 3.0, 4.5], "optB88-vdW": [0.88, 1.07, 2.5, 4.3, 5.6], "RPBE": [1.62, 1.62, -3.6, -0.7, 1.3], "log10_prefactor": 13.7}, {"step": "CCHCHCC* + H* → CHCHCHCC*", "times": "3/16", "rev-vdW-DF2": [-0.24, 0.73, 4.7, 6.2, 7.2], "r²SCAN+rVV10": [-0.42, 0.68, 5.2, 6.6, 7.5], "optB88-vdW": [-0.34, 0.69, 5.1, 6.5, 7.4], "RPBE": [-0.29, 0.67, 5.4, 6.7, 7.6], "bonds_at_the_saddle": "C–H 1.47 Å", "log10_prefactor": 12.6}, {"step": "CHCHCHCC* → cyclo[CCCHCHCH]*", "times": "3/16", "rev-vdW-DF2": [0.0, 1.27, -0.3, 2.1, 3.7], "r²SCAN+rVV10": [0.08, 1.41, -1.8, 0.8, 2.7], "optB88-vdW": [-0.01, 1.29, -0.5, 1.9, 3.6], "RPBE": [-0.1, 1.16, 0.9, 3.1, 4.6], "bonds_at_the_saddle": "C–C 2.07 Å", "log10_prefactor": 13.2}, {"step": "cyclo[CCCHCHCH]* + H* → cyclo[CCHCHCHCH]*", "times": "3/16", "rev-vdW-DF2": [0.08, 0.64, 5.9, 7.2, 8.0], "r²SCAN+rVV10": [0.05, 0.64, 5.9, 7.2, 8.0], "optB88-vdW": [0.03, 0.61, 6.2, 7.4, 8.2], "RPBE": [0.04, 0.61, 6.2, 7.4, 8.3], "bonds_at_the_saddle": "C–H 1.75 Å", "log10_prefactor": 12.8}, {"step": "cyclo[CCHCHCHCH]* + H* → (Cp)*", "times": "3/16", "rev-vdW-DF2": [0.19, 0.8, 4.3, 5.8, 6.9], "r²SCAN+rVV10": [0.19, 0.83, 4.0, 5.6, 6.7], "optB88-vdW": [0.14, 0.77, 4.6, 6.1, 7.1], "RPBE": [0.14, 0.76, 4.8, 6.2, 7.2], "bonds_at_the_saddle": "C–H 1.72 Å", "log10_prefactor": 12.8}, {"step": "(Cp)* + H* → CpH*", "times": "67/16", "rev-vdW-DF2": [-0.1, 1.04, 1.3, 3.3, 4.8], "r²SCAN+rVV10": [-0.18, 1.06, 1.1, 3.2, 4.6], "optB88-vdW": [-0.15, 1.0, 1.7, 3.7, 5.1], "RPBE": [-0.25, 1.01, 1.6, 3.6, 5.0], "bonds_at_the_saddle": "C–H 1.56 Å", "log10_prefactor": 12.5}, {"step": "CpH* → CpH(g)", "times": "67/16", "rev-vdW-DF2": [2.72, 2.72, -10.3, -5.3, -1.7], "r²SCAN+rVV10": [2.99, 2.99, -13.2, -7.6, -3.8], "optB88-vdW": [2.61, 2.61, -9.2, -4.3, -0.9], "RPBE": [1.18, 1.18, 6.1, 8.3, 9.8], "log10_prefactor": 18.7}, {"step": "Mo* → Mo(s)", "times": "2", "reaction_energy_eV": {"rev-vdW-DF2": -2.04, "r²SCAN+rVV10": -2.27, "optB88-vdW": -1.96, "RPBE": -2.14}}, {"step": "2 Mo(s) + N* → Mo2N(s)", "reaction_energy_eV": {"rev-vdW-DF2": 0.17, "r²SCAN+rVV10": 0.2, "optB88-vdW": 0.15, "RPBE": 0.36}}]}, {"dose": "(CH3)2NNH2", "sum": "15/16 (CH3)2NNH2(g) → 3/16 CCHCHCC* + 15/16 CH4(g) + 7/8 NH3(g) + 3/4 H* + N*", "steps": [{"step": "(CH3)2NNH2(g) → (CH3)2NNH2*", "times": "15/16", "rev-vdW-DF2": [-1.85, 0.0, 5.0, 5.0, 4.9], "r²SCAN+rVV10": [-2.02, 0.0, 5.0, 5.0, 4.9], "optB88-vdW": [-1.9, 0.0, 5.0, 5.0, 4.9], "RPBE": [-0.53, 0.0, 4.7, 4.0, 3.5]}, {"step": "(CH3)2NNH2* → N(CH3)2* + NH2*", "times": "15/16", "rev-vdW-DF2": [-1.8, 0.19, 11.6, 11.9, 12.1], "r²SCAN+rVV10": [-1.93, 0.26, 10.9, 11.3, 11.6], "optB88-vdW": [-1.86, 0.17, 11.9, 12.1, 12.3], "RPBE": [-1.76, 0.2, 11.5, 11.8, 12.0], "bonds_at_the_saddle": "N–N 1.78 Å", "log10_prefactor": 13.6}, {"step": "N(CH3)2* → CH3NCH2* + H*", "times": "15/16", "rev-vdW-DF2": [-0.66, 0.49, 8.9, 9.6, 10.0], "r²SCAN+rVV10": [-0.59, 0.54, 8.4, 9.1, 9.7], "optB88-vdW": [-0.51, 0.58, 8.0, 8.8, 9.3], "RPBE": [-0.36, 0.7, 6.7, 7.7, 8.4], "bonds_at_the_saddle": "C–H 1.48 Å", "log10_prefactor": 13.9}, {"step": "CH3NCH2* → CH3NCH* + H*", "times": "15/16", "rev-vdW-DF2": [-0.07, 0.37, 10.1, 10.6, 11.0], "r²SCAN+rVV10": [-0.01, 0.39, 9.8, 10.4, 10.8], "optB88-vdW": [-0.01, 0.38, 9.9, 10.5, 10.9], "RPBE": [0.0, 0.38, 9.9, 10.5, 10.9], "bonds_at_the_saddle": "C–H 1.74 Å", "log10_prefactor": 13.9}, {"step": "CH3NCH* → CH3NC* + H*", "times": "15/16", "rev-vdW-DF2": [0.0, 0.5, 9.0, 9.7, 10.3], "r²SCAN+rVV10": [0.07, 0.52, 8.8, 9.6, 10.2], "optB88-vdW": [0.11, 0.57, 8.2, 9.1, 9.8], "RPBE": [0.01, 0.49, 9.1, 9.8, 10.4], "bonds_at_the_saddle": "C–H 1.54 Å", "log10_prefactor": 14.2}, {"step": "CH3NC* → CN* + CH3*", "times": "15/16", "rev-vdW-DF2": [-0.23, 1.33, -0.1, 2.2, 3.9], "r²SCAN+rVV10": [-0.41, 1.33, -0.1, 2.2, 3.9], "optB88-vdW": [-0.26, 1.29, 0.3, 2.5, 4.1], "RPBE": [-0.08, 1.48, -1.6, 0.9, 2.8], "bonds_at_the_saddle": "N–C 1.95 Å", "log10_prefactor": 13.9}, {"step": "CN* → C* + N*", "times": "15/16", "rev-vdW-DF2": [-0.98, 1.95, -7.4, -3.8, -1.3], "r²SCAN+rVV10": [-0.88, 2.0, -7.9, -4.2, -1.6], "optB88-vdW": [-0.94, 1.92, -7.0, -3.5, -1.0], "RPBE": [-0.84, 1.89, -6.7, -3.2, -0.8], "bonds_at_the_saddle": "C–N 1.86 Å", "log10_prefactor": 13.4}, {"step": "2 NH2* → NH3* + NH*", "times": "1/16", "rev-vdW-DF2": [-0.03, 0.71, 6.8, 7.9, 8.6], "r²SCAN+rVV10": [0.11, 0.73, 6.6, 7.7, 8.5], "optB88-vdW": [-0.01, 0.72, 6.6, 7.8, 8.5], "RPBE": [-0.04, 0.65, 7.3, 8.3, 9.0], "bonds_at_the_saddle": "N–H 1.39 Å, N–H 1.22 Å", "log10_prefactor": 14.1}, {"step": "NH* → H* + N*", "times": "1/16", "rev-vdW-DF2": [-0.07, 1.09, 2.9, 4.7, 6.0], "r²SCAN+rVV10": [-0.04, 1.09, 2.9, 4.7, 5.9], "optB88-vdW": [-0.01, 1.12, 2.5, 4.4, 5.7], "RPBE": [0.01, 1.11, 2.6, 4.5, 5.8], "bonds_at_the_saddle": "N–H 1.45 Å", "log10_prefactor": 14.3}, {"step": "CH3* + H* → CH4*", "times": "15/16", "rev-vdW-DF2": [0.08, 0.82, 3.8, 5.5, 6.7], "r²SCAN+rVV10": [0.05, 0.86, 3.4, 5.2, 6.4], "optB88-vdW": [-0.02, 0.79, 4.2, 5.8, 6.9], "RPBE": [-0.25, 0.66, 5.6, 7.0, 7.9], "bonds_at_the_saddle": "C–H 1.53 Å", "log10_prefactor": 12.7}, {"step": "NH2* + H* → NH3*", "times": "13/16", "rev-vdW-DF2": [0.25, 1.37, -0.8, 1.8, 3.5], "r²SCAN+rVV10": [0.26, 1.42, -1.3, 1.3, 3.1], "optB88-vdW": [0.2, 1.36, -0.6, 1.9, 3.6], "RPBE": [0.05, 1.3, 0.0, 2.4, 4.1], "bonds_at_the_saddle": "N–H 1.48 Å", "log10_prefactor": 13.8}, {"step": "CH4* → CH4(g)", "times": "15/16", "rev-vdW-DF2": [0.21, 0.21, 11.5, 11.8, 11.9], "r²SCAN+rVV10": [0.29, 0.29, 10.6, 11.0, 11.2], "optB88-vdW": [0.24, 0.24, 11.3, 11.5, 11.7], "RPBE": [-0.19, 0.0, 13.0, 13.1, 13.1], "log10_prefactor": 13.6}, {"step": "NH3* → NH3(g)", "times": "7/8", "rev-vdW-DF2": [1.28, 1.28, 2.6, 4.8, 6.3], "r²SCAN+rVV10": [1.35, 1.35, 1.9, 4.2, 5.7], "optB88-vdW": [1.3, 1.3, 2.5, 4.7, 6.2], "RPBE": [0.73, 0.73, 8.5, 9.7, 10.4], "log10_prefactor": 16.1}, {"step": "2 C* → C2*", "times": "3/16", "rev-vdW-DF2": [1.55, 3.41, -23.1, -16.8, -12.4], "r²SCAN+rVV10": [1.43, 3.4, -23.0, -16.7, -12.3], "optB88-vdW": [1.42, 3.37, -22.8, -16.5, -12.1], "RPBE": [1.42, 3.27, -21.7, -15.6, -11.3], "bonds_at_the_saddle": "C–C 1.93 Å", "log10_prefactor": 13.2}, {"step": "C2* + H* → CHC*", "times": "3/16", "rev-vdW-DF2": [-0.12, 0.95, 2.8, 4.6, 5.9], "r²SCAN+rVV10": [-0.04, 0.97, 2.5, 4.4, 5.7], "optB88-vdW": [-0.14, 0.93, 3.0, 4.8, 6.0], "RPBE": [-0.23, 0.91, 3.2, 4.9, 6.1], "bonds_at_the_saddle": "C–H 1.62 Å", "log10_prefactor": 12.9}, {"step": "CHC* + H* → C2H2*", "times": "3/16", "rev-vdW-DF2": [0.16, 0.48, 7.1, 8.0, 8.7], "r²SCAN+rVV10": [0.1, 0.44, 7.6, 8.5, 9.1], "optB88-vdW": [0.06, 0.46, 7.3, 8.3, 8.9], "RPBE": [0.06, 0.44, 7.6, 8.5, 9.1], "bonds_at_the_saddle": "C–H 1.57 Å", "log10_prefactor": 12.3}, {"step": "C2H2* + C* → CHCHC*", "times": "3/16", "rev-vdW-DF2": [1.06, 1.66, -5.2, -2.1, 0.1], "r²SCAN+rVV10": [1.07, 1.6, -4.6, -1.6, 0.5], "optB88-vdW": [0.98, 1.73, -5.9, -2.7, -0.4], "RPBE": [0.77, 1.45, -2.9, -0.2, 1.7], "bonds_at_the_saddle": "C–C 1.83 Å", "log10_prefactor": 12.5}, {"step": "CHCHC* + C* → CHCHCC*", "times": "3/16", "rev-vdW-DF2": [0.28, 1.52, -4.2, -1.4, 0.6], "r²SCAN+rVV10": [0.17, 1.45, -3.5, -0.8, 1.1], "optB88-vdW": [0.25, 1.57, -4.8, -1.8, 0.2], "RPBE": [0.31, 1.62, -5.4, -2.3, -0.2], "bonds_at_the_saddle": "C–C 1.86 Å", "log10_prefactor": 12.0}, {"step": "CHCHCC* + C* → CCHCHCC*", "times": "3/16", "rev-vdW-DF2": [0.51, 1.31, -1.1, 1.3, 3.0], "r²SCAN+rVV10": [0.61, 1.38, -1.8, 0.8, 2.6], "optB88-vdW": [0.43, 1.37, -1.7, 0.8, 2.6], "RPBE": [0.31, 1.34, -1.4, 1.1, 2.9], "bonds_at_the_saddle": "C–C 1.87 Å", "log10_prefactor": 12.9}]}]}, "competing_reactions": {"fastest_steps_of_each_reactant_and_ligand": {"MoH2Cp2*": [{"step": "MoH2Cp2* → MoH2(Cp)* + (Cp)*", "values": "as above"}, {"step": "MoH2Cp2* → MoHCp2* + H*", "rev-vdW-DF2": [0.23, 0.46, 9.0, 9.7, 10.3], "r²SCAN+rVV10": [0.29, 0.45, 9.1, 9.8, 10.4], "optB88-vdW": [0.29, 0.46, 8.9, 9.7, 10.3], "RPBE": [0.34, 0.52, 8.3, 9.2, 9.8], "bonds_at_the_saddle": "Mo–H 3.07 Å", "log10_prefactor": 13.8}, {"step": "MoH2Cp2* → MoH2(cyclo[CCHCHCHCH])(Cp)* + H*", "rev-vdW-DF2": [-0.25, 0.48, 8.7, 9.4, 9.9], "r²SCAN+rVV10": [-0.24, 0.53, 8.2, 9.0, 9.5], "optB88-vdW": [-0.23, 0.55, 8.0, 8.8, 9.3], "RPBE": [-0.18, 0.65, 7.0, 7.9, 8.6], "bonds_at_the_saddle": "C–H 1.53 Å", "log10_prefactor": 13.6}, {"step": "MoH2Cp2* → MoH2Cp2(g)", "rev-vdW-DF2": [3.89, 3.89, -23.7, -16.4, -11.2], "r²SCAN+rVV10": [4.25, 4.25, -27.6, -19.5, -13.9], "optB88-vdW": [3.81, 3.81, -23.0, -15.7, -10.7], "RPBE": [1.31, 1.31, 3.7, 6.3, 8.0], "log10_prefactor": 17.8}], "(CH3)2NNH2*": [{"step": "(CH3)2NNH2* → N(CH3)2* + NH2*", "values": "as above"}, {"step": "(CH3)2NNH2* → CH3N(CH2)NH2* + H*", "rev-vdW-DF2": [-0.49, 0.63, 7.2, 8.1, 8.7], "r²SCAN+rVV10": [-0.49, 0.68, 6.7, 7.7, 8.4], "optB88-vdW": [-0.43, 0.72, 6.3, 7.3, 8.1], "RPBE": [-0.3, 0.8, 5.4, 6.6, 7.5], "bonds_at_the_saddle": "C–H 1.46 Å", "log10_prefactor": 13.7}, {"step": "(CH3)2NNH2* → (CH3)2NNH2(g)", "rev-vdW-DF2": [1.85, 1.85, -0.8, 2.4, 4.7], "r²SCAN+rVV10": [2.02, 2.02, -2.6, 0.9, 3.4], "optB88-vdW": [1.9, 1.9, -1.2, 2.1, 4.4], "RPBE": [0.53, 0.53, 13.0, 13.1, 13.1], "log10_prefactor": 18.7}], "(Cp)*": [{"step": "(Cp)* → cyclo[CCHCHCHCH]* + H*", "rev-vdW-DF2": [-0.19, 0.61, 7.8, 8.8, 9.4], "r²SCAN+rVV10": [-0.19, 0.64, 7.5, 8.5, 9.2], "optB88-vdW": [-0.14, 0.63, 7.6, 8.6, 9.3], "RPBE": [-0.14, 0.61, 7.7, 8.7, 9.4], "bonds_at_the_saddle": "C–H 1.72 Å", "log10_prefactor": 14.1}]}, "the_precursor_alone": {"about": "One dose and purge of the precursor on the clean face at 400 °C, in rev-vdW-DF2's simulation.", "gases_given_off_less_taken_up_per_nm2": {"H2(g)": 7.8, "MoH2Cp2(g)": -1.9}, "left_on_each_nm2": {"N*": 5.0, "CCHCHCC*": 3.9}, "one_of_its_routes": "MoH2Cp2(g) → Mo(s) + 2 CCHCHCC* + 4 H2(g)", "steps": [{"step": "MoH2Cp2(g) → MoH2Cp2*", "values": "as above"}, {"step": "MoH2Cp2* → MoH2(Cp)* + (Cp)*", "values": "as above"}, {"step": "MoH2(Cp)* → MoH(Cp)* + H*", "values": "as above"}, {"step": "MoH(Cp)* → Mo(Cp)* + H*", "values": "as above"}, {"step": "Mo(Cp)* → Mo(cyclo[CCHCHCHCH])* + H*", "rev-vdW-DF2": [-0.02, 0.64, 7.1, 8.0, 8.7], "r²SCAN+rVV10": [0.07, 0.78, 5.7, 6.8, 7.7], "optB88-vdW": [0.16, 0.81, 5.3, 6.5, 7.4], "RPBE": [0.46, 1.1, 2.2, 3.9, 5.2], "bonds_at_the_saddle": "C–H 1.60 Å", "log10_prefactor": 13.6}, {"step": "Mo(cyclo[CCHCHCHCH])* → Mo* + cyclo[CCHCHCHCH]*", "note": "Its top is the highest of several saddles.", "rev-vdW-DF2": [0.6, 1.57, -2.6, 0.3, 2.3], "r²SCAN+rVV10": [0.79, 1.66, -3.6, -0.6, 1.6], "optB88-vdW": [0.58, 1.44, -1.3, 1.3, 3.2], "RPBE": [1.02, 1.42, -1.1, 1.5, 3.4], "bonds_at_the_saddle": "Mo–C 2.12 Å", "log10_prefactor": 14.0}, {"step": "(Cp)* → cyclo[CCHCHCHCH]* + H*", "values": "as above"}, {"step": "cyclo[CCHCHCHCH]* → cyclo[CCCHCHCH]* + H*", "times": "2", "rev-vdW-DF2": [-0.08, 0.56, 8.4, 9.2, 9.9], "r²SCAN+rVV10": [-0.05, 0.59, 8.1, 9.0, 9.7], "optB88-vdW": [-0.03, 0.58, 8.1, 9.1, 9.7], "RPBE": [-0.04, 0.56, 8.3, 9.2, 9.8], "bonds_at_the_saddle": "C–H 1.75 Å", "log10_prefactor": 14.2}, {"step": "cyclo[CCCHCHCH]* → CHCHCHCC*", "times": "2", "rev-vdW-DF2": [0.0, 1.26, 0.4, 2.7, 4.3], "r²SCAN+rVV10": [-0.08, 1.32, -0.3, 2.1, 3.8], "optB88-vdW": [0.01, 1.29, 0.1, 2.4, 4.0], "RPBE": [0.1, 1.26, 0.5, 2.7, 4.3], "bonds_at_the_saddle": "C–C 2.07 Å", "log10_prefactor": 13.8}, {"step": "CHCHCHCC* → CCHCHCC* + H*", "times": "2", "rev-vdW-DF2": [0.24, 0.97, 4.8, 6.4, 7.5], "r²SCAN+rVV10": [0.42, 1.11, 3.4, 5.2, 6.5], "optB88-vdW": [0.34, 1.03, 4.2, 5.9, 7.1], "RPBE": [0.29, 0.96, 4.9, 6.5, 7.6], "bonds_at_the_saddle": "C–H 1.47 Å", "log10_prefactor": 15.0}, {"step": "2 H* → H2*", "times": "4", "rev-vdW-DF2": [0.37, 0.56, 6.6, 7.8, 8.6], "r²SCAN+rVV10": [0.29, 0.45, 7.8, 8.8, 9.4], "optB88-vdW": [0.26, 0.44, 7.8, 8.8, 9.4], "RPBE": [0.26, 0.42, 8.0, 8.9, 9.6], "bonds_at_the_saddle": "H–H 1.35 Å", "log10_prefactor": 12.7}, {"step": "H2* → H2(g)", "times": "4", "rev-vdW-DF2": [0.58, 0.58, 9.6, 10.5, 11.2], "r²SCAN+rVV10": [0.69, 0.69, 8.4, 9.5, 10.3], "optB88-vdW": [0.55, 0.55, 9.9, 10.7, 11.3], "RPBE": [0.33, 0.33, 12.3, 12.7, 13.0], "log10_prefactor": 15.6}, {"step": "Mo* → Mo(s)", "values": "as above"}]}, "by_thermodynamics": {"about": "Each reactant's most favourable overall reaction by itself or with the film, whatever its rate, among the calculated solids and this network's gases, by rev-vdW-DF2's free energy at 300 °C.", "MoH2Cp2": {"reaction": "19 Mo2N(s) + MoH2Cp2(g) → 10 Mo2C(s) + 19 MoN(s) + 6 H2(g)", "electronic energy, and free energy at 200, 300 and 400 °C with each gas at 1 bar, in eV": {"rev-vdW-DF2": [-7.18, -10.01, -10.34, -10.67], "r²SCAN+rVV10": [-7.17, -10.0, -10.34, -10.66], "optB88-vdW": [-7.01, -9.84, -10.17, -10.5], "RPBE": [-4.32, -7.15, -7.49, -7.81]}, "agreement": "The functionals agree on the sign at 300 °C, where they differ by up to 2.85 eV, or 30% of its mean size."}, "(CH3)2NNH2": {"reaction": "6 Mo2N(s) + (CH3)2NNH2(g) → 2 Mo2C(s) + 8 MoN(s) + 4 H2(g)", "electronic energy, and free energy at 200, 300 and 400 °C with each gas at 1 bar, in eV": {"rev-vdW-DF2": [-3.08, -5.1, -5.33, -5.57], "r²SCAN+rVV10": [-3.04, -5.06, -5.3, -5.54], "optB88-vdW": [-3.21, -5.23, -5.47, -5.71], "RPBE": [-1.44, -3.46, -3.69, -3.93]}, "agreement": "The functionals agree on the sign at 300 °C, where they differ by up to 1.78 eV, or 36% of its mean size."}}, "decomposition_in_the_gas": {"method": "Single points in Gaussian bases in our DFT code, on PBE0-D3(BJ) structures, for the single steps that a search with the learned potential OrbMol-v2 found likeliest. Saddles have transition-state theory's rates, and bonds that break without one a ceiling, from rejoining at every collision. The rates are for 10 Pa of the vapour in 100 Pa of N2, and are forward ones alone, so less is lost where the products rejoin. Surfaces, chains and routes of several steps aren't counted, and can be far faster. Against 5 measured rates of silanes' and aluminium alkyls' eliminations at high pressure, the rates were off by a mean factor of 18.1 in ωB97M-V, 19.8 in PBE0-D3(BJ) and 86.0 in r²SCAN-D4. As free-energy barriers, in ωB97M-V, 8 differences between them of over 0.2 eV (0.68 on average) were 29% off, and 100% had the right sign. So ωB97M-V missed our pass mark (tenfold, with differences under 50% off and 85% right in sign). No transition metal's rate was checked, nor the slowing at low pressure. These rates aren't in the simulation.", "MoH2Cp2": {"fastest_at_400_°C": "MoH2Cp2 → MoCp2 + H2", "doubts": ["Some of these results are doubtful; see the notes after them."], "log10 of a ceiling on the calculated channels' forward rate per second at 200, 300 and 400 °C": {"ωB97M-V": [-1.3, 1.6, 3.7], "PBE0-D3(BJ)": [-1.9, 1.2, 3.3], "r²SCAN-D4": [-2.4, 0.8, 3.0], "ωB97M(2)": [-4.0, -0.6, 1.8]}, "notes_on_the_results": {"doubts": ["The fastest channel, MoH2Cp2 → MoCp2 + H2, needs a change of spin, so its real rate may be lower by many powers of ten.", "CCSD(T)'s barrier of MoH2Cp2 → MoCp2 + H2 isn't given, as its restricted orbitals can't hold opposed spins."]}}, "(CH3)2NNH2": {"fastest_at_400_°C": "(CH3)2NNH2 → N(CH3)2 + NH2", "log10 of a ceiling on the calculated channels' forward rate per second at 200, 300 and 400 °C": {"ωB97M-V": [-9.6, -4.9, -1.7], "PBE0-D3(BJ)": [-8.5, -4.0, -1.1], "r²SCAN-D4": [-6.3, -2.5, 0.1], "ωB97M(2)": [-10.2, -5.3, -2.0], "CCSD(T)": [-9.4, -4.7, -1.6]}}}}, "simulated_growth": {"about": "Simulated every 25 °C. Growth is the metal's atoms a nm² in the last cycle, and counts from 0.15. It's unlimited, as in chemical vapour deposition, if it's over 30 or if a dose of the precursor by itself still deposits over a quarter as much after 200 to 1,900 s of it, on the shared steps, which lack any traps or routes that this cycle's add. That deposit may then still be changing, by tenfold or more. What one reactant deposits otherwise is named at about that share, and etching is a net loss of the metal. Such rates assume an endless supply of gas. Self-limited growth needn't be saturated, since the cycle may clear the residues that stop a reactant by itself. A window is where growth is self-limited, the metal's share of the deposit is within 9 at.% of the film's, the precursor doesn't go on depositing with its residues, and no foreign solid is named. One is named only if it's favoured at the end of every dose (in unlimited growth, of the precursor's), among the elements and the incomplete set of compounds, nearly all binary, that were calculated. The face also has to hold over one atom a nm² of each of its foreign elements, even if only in whole ligands, so a solid may be favoured within a window too. Of several, the one that gains most for each of its atoms is named, though another may be more stable. Wherever growth passed those tests as self-limited, up to five cycles were also run with the precursor's dose 100 times as long, and likewise with that of any co-reactant with Al or Zn. The precursor's part of a deposit is its metal, and that co-reactant's is all the rest. Unless that part was then under 4.5 atoms a nm², or under 7.5 times the usual growth, whole runs followed with the dose 10 and 100 times as long, and one that swings gives its mean. A rise from one length to the next is steep if each usual dose's length adds over 0.15 atoms a nm², and over a quarter of the usual growth. Growth doesn't count as self-limited where that part passes 45 atoms a nm² (80 for the precursor on a metal, with a co-reactant of Si or B, or with one of Al or Zn where the precursor alone deposits under 0.15) with or after a steep rise, even if it then levels off. Where the hundredfold dose gave under 45, but over 13.5 and over 22.5 times the usual growth, a dose 1,000 times as long was run too, which counts only if its own rise is steep. All those runs start from the clean face, which a longer dose can poison sooner, so a rise can be missed. The amounts are given up to 400 °C, and not for the further runs. All four functionals put every checked deposition from a halide, a carbonyl or RuO4 too far uphill, by about half of its enthalpy's mean size, so a lack of growth, or etching, may be false even where they agree.", "doubt": "On a nitride the model has only some of the states through which a real cycle may run, and the metal has to lose its halogens and organic ligands before it joins the film. That can decide the outcome, so a lack of growth may be false. As the precursor lands, a ligand already lets go of much of its hold on the metal, so its binding includes that, and its first barriers aren't those of the whole molecule. Whether a search finds such a form is partly chance, and can make similar precursors' binding differ by over 2 eV. The precursor's carbon has no sink in the model's main runs, so any that stays shuts the face, and limits the growth by assumption. A lack of deposition by the precursor alone, or a window's upper end, is therefore no sign that it's stable. In the other limit, if its carbon can also become graphite with no barrier, which may be too easy, the precursor alone first goes on depositing at 300 °C in rev-vdW-DF2. Only bare C atoms and chains become graphite, so any other fragments can jam the face, and delay that by over 100 K.", "rev-vdW-DF2": {"outcomes": {"50 to 650 °C": "no growth of Mo2N, with solid C favoured"}, "°C": [100, 150, 200, 250, 300, 350, 400], "Mo in a cycle": [0, 0, 0, 0, 0, 0, 0], "N in a cycle": [0, 0, 0, 0, 0, 0.005, 0.011], "Mo from the precursor alone, with no sink for its carbon": [0, 0, 0.02, 0, 0, 0, 0], "Mo from the precursor alone, if its residues can form solids, and its carbon graphite, with no barrier": [0, 0, 0.022, 0, 2.1, 2.3, 5.0], "still_changing_in_the_last_cycle": "500 °C", "C left in broken ligands by its first dose": [17, 19, 20, 20, 20, 20, 19], "at_400_°C_where_the_cycles_give_no_growth": {"left_on_each_nm2": {"N*": 5.6, "CCHCHCC*": 3.9}}}, "r²SCAN+rVV10": {"outcomes": {"50 to 650 °C": "no growth of Mo2N, with solid C favoured"}, "°C": [100, 150, 200, 250, 300, 350, 400], "Mo in a cycle": [0, 0, 0.0061, 0, 0, 0, 0], "N in a cycle": [0, 0, 0, 0, 0, 0, 0], "Mo from the precursor alone, with no sink for its carbon": [0, 0, 0, 0.015, 0, 0, 0], "Mo from the precursor alone, if its residues can form solids, and its carbon graphite, with no barrier": [0, 0, 0, 0.016, 0.62, 2.2, 3.7], "still_changing_in_the_last_cycle": "525 °C", "C left in broken ligands by its first dose": [11, 18, 19, 20, 20, 20, 20], "at_400_°C_where_the_cycles_give_no_growth": {"left_on_each_nm2": {"N*": 5.6, "CCHCHCC*": 3.9, "C*": 0.085}, "most_limiting_step": "(CH3)2NNH2* → N(CH3)2* + NH2*, in the dose and purge of (CH3)2NNH2. Its barrier on the bare face is 0.26 eV. Made ten times faster both ways, it raises the growth a few cycles later from 5.9e-08 to 6.6e-07, the most of 30 tried that pile up no residue. Over the last 20 of 200 more cycles the mean growth is 4.4e-06 with that haste, and 8.5e-08 without."}}, "optB88-vdW": {"outcomes": {"50 to 650 °C": "no growth of Mo2N, with solid C favoured"}, "°C": [100, 150, 200, 250, 300, 350, 400], "Mo in a cycle": [0, 0.0061, 0, 0, 0, 0, 0], "N in a cycle": [0, 0, 0, 0.0092, 0.021, 0.04, 0.033], "Mo from the precursor alone, with no sink for its carbon": [0, 0.0091, 0, 0, 0, 0, 0], "Mo from the precursor alone, if its residues can form solids, and its carbon graphite, with no barrier": [0, 0.0091, 0, 0, 1.1, 2.1, 3.0], "still_changing_in_the_last_cycle": "375 °C", "C left in broken ligands by its first dose": [19, 19, 20, 20, 19, 19, 19], "at_400_°C_where_the_cycles_give_no_growth": {"left_on_each_nm2": {"N*": 5.6, "CCHCHCC*": 3.8}}}, "RPBE": {"outcomes": {"50 °C": "no growth of Mo2N, with solid Mo2C favoured", "75 to 650 °C": "no growth of Mo2N, with solid C favoured"}, "°C": [100, 150, 200, 250, 300, 350, 400], "Mo in a cycle": [0, 0, 0, 0, 0, 0, 0], "N in a cycle": [0, 0, 0, 0, 0, 0, 0], "Mo from the precursor alone, with no sink for its carbon": [0, 0.011, 0, 0, 0, 0, 0], "Mo from the precursor alone, if its residues can form solids, and its carbon graphite, with no barrier": [0, 0.013, 0, 0.14, 2.5, 11, 110], "where_the_film_loses_almost_only_N,_which_can't_last": "425 °C", "C left in broken ligands by its first dose": [11, 14, 16, 15, 14, 14, 13], "at_400_°C_where_the_cycles_give_no_growth": {"left_on_each_nm2": {"N*": 5.7, "C*": 5.3, "CCHCHCC*": 0.92, "C2*": 0.57}}}, "rev-vdW-DF2, if every adsorbate crowds every other": {"50 °C": "no growth of Mo2N, with solid MoC favoured", "75 to 600 °C": "no growth of Mo2N, with solid C favoured", "625 to 650 °C": "self-limited growth, with solid C favoured"}}, "one_simulated_cycle": {"about": "Cycle 100 of rev-vdW-DF2's simulation at 400 °C, on each nm². Only the largest amounts are given.", "doses": [{"dose": "MoH2Cp2", "gases_given_off_less_taken_up": {}, "left_after_its_purge": {"N*": 5.6, "CCHCHCC*": 3.9}, "change_in_solids": {}}, {"dose": "(CH3)2NNH2", "gases_given_off_less_taken_up": {"H2(g)": 0.017, "(CH3)2NNH2(g)": -0.011, "CH3NCH2(g)": 0.011}, "left_after_its_purge": {"N*": 5.6, "CCHCHCC*": 3.9}, "change_in_solids": {"Mo(s)": -0.022}}]}, "simulated_window_up_to_400_°C": {"rev-vdW-DF2": "none", "r²SCAN+rVV10": "none", "optB88-vdW": "none", "RPBE": "none", "agreement": "No functional has one.", "rev-vdW-DF2, if every adsorbate crowds every other": "none"}}